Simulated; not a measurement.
{"formula": "MnIr6Zn", "space_group": "P4/mmm", "property": "altermagnetism and spin splitting", "method": {"name": "r²SCAN", "program": "dft", "known_error": "Its classing of a given order agreed with a second analysis for all 137 antiferromagnets in our tests, so it is as sure as the calculated order and structure."}, "notes": ["In the calculated order, spins are opposed in half of the Mn–Mn pairs at 3.84 Å and in all at 5.43 Å. The real crystal's pattern can be another.", "The values leave out spin–orbit coupling.", "The remaining notes are on the crystal's structure and ground state.", "r²SCAN can give a metal moments that are too large, or that the real one lacks, and can choose the wrong order."], "values": {"is_altermagnet": false, "largest_spin_moment_within_a_sphere_μB": 3.22}, "structure": {"cell": {"a": 3.836, "c": 7.598}, "sites": [["Mn", "1a", 0, 0, 0], ["Ir", "1c", 0.5, 0.5, 0], ["Ir", "1d", 0.5, 0.5, 0.5], ["Ir", "4i", 0, 0.5, 0.246], ["Zn", "1b", 0, 0, 0.5]], "relaxed_in": "r²SCAN", "starting_structure": "a calculated one from the Alexandria database"}, "ground_state": {"method": "r²SCAN", "program": "dft", "energy_above_hull_meV_per_atom": 101, "magnetic_order": "antiferromagnetic"}, "notes_on_the_results": {"notes": ["It isn't an altermagnet, since a translation takes one spin's atoms to the other's, which makes the two spins' bands the same at every k-point. None of the orders that were searched is one."]}}